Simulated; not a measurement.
{"formula": "Sn2PoS6", "space_group": "P-31m", "property": "orbital make-up of the electronic states", "method": {"name": "r²SCAN+rVV10, with Löwdin's projections of the states", "program": "our DFT code", "known_error": "In our tests on 61 crystals, our DFT code and VASP agreed within 0.05 eV on a centre and 1 point on a share nine times in ten, but another choice of orbitals often changes a share by 10 to 60% of itself, and typically moves a centre by 0.1 eV, or by 0.3 for an early metal's d and 0.7 for a metal's p."}, "notes": ["Our DFT code projects the states on free atoms' orbitals, made orthogonal by Löwdin's method, and our own script averages over energy, so counts and shares are approximate.", "A shell's centre is the mean energy of the middle 80% of its filled states, over all its element's atoms, and its marks are the means around their 10% and 90% points. Its count includes its share of the bonds, so a formally empty shell has one too.", "Energies are from the valence-band top, and states are counted down to −17 eV. A shell may have gaps between its marks, so its centre is a mean and needn't be a level. Weight in a distant band can pull a mark far out, and the centre too.", "The shares of the highest filled and the lowest empty state are means over any states that are degenerate with them. Those within 0.3 eV can differ, since a flatter band nearby can outweigh that state.", "The rest of the states lies in shells that aren't named, such as most elements' outer s, or in no orbital, as between the atoms.", "These states are calculated without spin–orbit coupling, which would split Po 6p and Sn 5p.", "The remaining notes are on the crystal's structure and ground state.", "Nearly all the compounds of Po from which the hull is built are copies of like elements' compounds, so a missing competing phase is likelier than usual.", "Without spin–orbit coupling, the gap in r²SCAN+rVV10 of a compound of Pb, Bi or Po can be far wider than the real one, as it is in PbTe and Bi₂Te₃.", "With spin–orbit coupling a gap in r²SCAN+rVV10 is usually too narrow, so it needn't be nearer the real one than the gap without."], "structure": {"cell": {"a": 6.496, "c": 6.013}, "sites": [["Sn", "2c", "1/3", "2/3", 0], ["Po", "1a", 0, 0, 0], ["S", "6k", 0.3522, 0, 0.2481]], "relaxed_in": "r²SCAN+rVV10", "starting_structure": "a guess, made by putting other elements into another crystal's structure, with its cell estimated from like compounds, by learned potentials and a fit to DFT's volumes"}, "values": {"filled_shells": {"Sn 5s": {"electrons_per_atom": 1.2, "centre_eV": -7.91, "lower_mark_eV": -13.5, "upper_mark_eV": -5.8}, "Sn 5p": {"electrons_per_atom": 2.0, "centre_eV": null, "lower_mark_eV": null, "upper_mark_eV": -2.2}, "Po 6p": {"electrons_per_atom": 2.8, "centre_eV": null, "lower_mark_eV": null, "upper_mark_eV": -2.5}, "S 3p": {"electrons_per_atom": 4.6, "centre_eV": -2.26, "lower_mark_eV": -5.3, "upper_mark_eV": -0.7}}, "shares_within_0.3_eV_of_the_valence_band_top_percent": {"S 3p": 88, "the rest": 11}, "shares_within_0.3_eV_of_the_conduction_band_bottom_percent": {"S 3p": 49, "Sn 5s": 32, "Po 6p": 8, "Sn 5p": 2, "the rest": 8}, "shares_of_the_highest_filled_state_percent": {"S 3p": 87, "the rest": 13}, "shares_of_the_lowest_empty_state_percent": {"S 3p": 50, "Sn 5s": 35, "Po 6p": 5, "Sn 5p": 1, "the rest": 9}}, "ground_state": {"method": "r²SCAN+rVV10", "program": "our DFT code", "energy_above_hull_meV_per_atom": 0, "magnetic_order": "none"}, "notes_on_the_results": {"notes": ["Part of Sn 5p lies far down, among the s bands, which pull its lower mark down to −13.1 eV, and can pull its centre too, which comes out at −6.03 eV, so neither is given as a value.", "Part of Po 6p lies far down, among the s bands, which pull its lower mark down to −11.7 eV, and can pull its centre too, which comes out at −4.82 eV, so neither is given as a value."]}, "run_times": {"this_property": ["Our DFT code, r²SCAN+rVV10 single point with density of states (9 atoms, 100 k-points, 900-point k-mesh for the density of states): 10 s on 16 vCPUs (Intel Xeon)."]}}